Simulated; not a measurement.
{"material": "amorphous Zn₆₅Mg₂₁Ga₇W₇ oxide", "nominal_atomic_percent": {"Ga": 3.22, "Mg": 9.66, "O": 54.02, "W": 3.22, "Zn": 29.89}, "how_its_cells_were_made": "The learned potential PET-MAD-S 1.6 cooled 6 melts of about 100 atoms (starting temperature 2300 to 2800 K) at 52 to 61 K/ps, with its pressure corrected to DFT's, to 45% of their starting temperature, and then to 300 K in a few ps. VASP, in r²SCAN+rVV10 without spin, then relaxed each glass's atoms and volume at 0 K. Springs kept the hot anions from pairing. So fast a quench leaves more disorder than a real glass has, and the composition may really crystallise or unmix.", "cell": "Number 4 of 6. One cell's values scatter about the glass's.", "atoms_in_the_cell": {"Ga": 4, "Mg": 10, "O": 56, "W": 3, "Zn": 31}, "structure": {"method": "A learned potential's quench, last relaxed in r²SCAN+rVV10 by our DFT code.", "cubic_cell_side_angstrom": 10.702, "positions_angstrom": {"Ga": [[2.13, 1.12, 10.48], [8.24, 5.94, 9.13], [9.16, 6.92, 6.28], [4.84, 1.63, 0.54]], "Mg": [[1.15, 6.9, 8.23], [1.61, 8.6, 0.18], [5.88, 2.57, 6.7], [3.65, 4.33, 7.19], [1.97, 6.25, 2.56], [3.98, 8.37, 7.58], [5.63, 4.38, 10.18], [5.44, 10.27, 5.18], [9.78, 9.95, 5.87], [2.72, 3.58, 4.45]], "O": [[1.45, 2.97, 10.68], [9.01, 0.97, 5.42], [8.34, 7.37, 7.9], [3.27, 8.48, 9.56], [6.66, 5.16, 8.77], [10.36, 1.94, 1.83], [7.59, 3.56, 6.66], [5.96, 1.46, 5.01], [10.48, 2.46, 7.4], [7.49, 3.32, 3.48], [9.03, 1.91, 9.75], [3.93, 5.35, 8.99], [5.61, 9.1, 8.82], [6.56, 1.27, 8.2], [0.96, 10.09, 6.07], [3.01, 5.36, 0.95], [1.16, 5.74, 9.88], [10.18, 3.98, 4.76], [9.26, 10.12, 7.88], [10.63, 6.02, 6.92], [9.45, 4.55, 9.17], [5.18, 7.09, 6.65], [7.06, 9.5, 6.01], [4.03, 2.4, 7.41], [3.22, 1.4, 1.52], [4.17, 3.64, 3.04], [3.95, 0.44, 9.96], [3.98, 3.22, 10.43], [9.42, 4.53, 1.33], [9.43, 8.25, 5.08], [5.98, 10.64, 0.58], [1.11, 10.57, 0.79], [2.6, 5.05, 5.7], [8.2, 0.46, 2.46], [1.87, 2.05, 5.35], [2.23, 7.89, 6.99], [0.71, 7.39, 1.48], [8.71, 7.07, 10.5], [6.31, 5.29, 1.17], [1.52, 0.71, 8.75], [6.43, 2.62, 0.39], [7.72, 6.16, 5.38], [5.88, 9.19, 3.58], [1.53, 4.29, 2.98], [10.58, 9.92, 3.02], [0.96, 7.02, 4.09], [5.78, 8.0, 0.59], [1.96, 3.94, 8.25], [4.07, 10.19, 6.63], [3.86, 6.64, 3.36], [5.15, 4.34, 5.77], [9.19, 10.06, 0.26], [8.2, 8.02, 2.56], [0.51, 8.44, 9.24], [2.88, 9.69, 3.99], [3.48, 9.12, 1.26]], "W": [[2.63, 4.58, 9.98], [4.74, 9.19, 10.47], [9.88, 0.2, 1.71]], "Zn": [[4.7, 5.34, 2.2], [5.63, 3.21, 4.13], [4.2, 8.49, 3.04], [7.74, 0.34, 7.0], [4.61, 0.67, 8.08], [2.6, 3.22, 1.81], [1.66, 8.42, 5.19], [2.39, 10.49, 2.35], [7.45, 8.16, 4.44], [10.25, 0.89, 8.6], [10.33, 6.16, 0.51], [4.16, 6.18, 5.23], [10.12, 3.24, 10.69], [0.8, 5.45, 5.18], [7.55, 3.8, 1.62], [6.65, 8.23, 7.37], [6.98, 9.64, 2.05], [10.57, 2.14, 5.48], [7.37, 6.9, 1.24], [7.3, 1.11, 10.08], [8.28, 4.28, 5.01], [1.35, 9.57, 7.89], [7.73, 1.44, 4.11], [10.18, 7.9, 3.08], [10.38, 3.78, 2.84], [6.44, 5.43, 6.81], [2.62, 0.26, 5.51], [2.04, 2.11, 7.41], [0.1, 4.3, 7.79], [9.31, 8.76, 9.36], [8.52, 3.01, 8.18]]}}, "density": {"method": "The volume that VASP's r²SCAN+rVV10 gave after the learned potential's quench.", "known_error": "It was 4% from the measured density (root mean square) in 45 oxide glasses and dense films.", "g_per_cm3": 5.41}, "thermal_conductivity": {"method": "Calculated by the harmonic theory of Allen and Feldman, in r²SCAN+rVV10 without spin, by our plane-wave PAW DFT code. That relaxed the cell's atoms again at its volume, to 0.003 eV/Å, and found its force constants by perturbation theory, at 500 eV and Γ. They were interpolated to 4×4×4 wavevectors, with the long-ranged forces of the Born charges. A mode's diffusivity sums its couplings to the others by the heat flux, and we gave that sum's delta function a Gaussian's standard deviation of 1 meV, which is four spacings of the lower half of the modes. The modes have Bose–Einstein statistics, and the structure is frozen at every temperature. Anharmonicity, the long free paths of sound waves, any electrons' heat and a film's interfaces are left out.", "known_error": "It usually reads low, and it failed its check on films. For about 55 bulk oxide glasses at room temperature, it gave a median 0.8 of the measured value, and 0.65 to 1.1 for eight in ten. About a quarter of those were measured as diffusivities, which we multiplied by our own heat capacities. For 19 oxide and nitride films the median was 0.8 too, but that range was 0.5 to 1.6, and it predicted the changes between one laboratory's films no better than assuming none. In–Zn and In–Ga–Zn oxides read 0.45 to 0.75, and no oxide of Hf or Zr could be checked. Other temperatures are nearly unchecked, and the cold values can be much lower still, as Si₃N₄'s was at 100 K.", "at_300_k_w_per_m_k": 0.813, "along_x_y_and_z_at_300_k_w_per_m_k": [0.878, 0.758, 0.802], "by_temperature_w_per_m_k": {"100 K": 0.455, "150 K": 0.601, "200 K": 0.7, "250 K": 0.767, "300 K": 0.813, "400 K": 0.868, "500 K": 0.898, "600 K": 0.916}}, "dielectric_response": {"method": "Perturbation theory in r²SCAN+rVV10 by our DFT code, on a shifted 2×2×2 mesh, with the ions' part from the harmonic modes at Γ. One soft mode can dominate that part in a cell.", "known_error": "These weren't themselves checked against measurements. In 356 oxide cells both constants were a median 2% above those of a method in VASP, whose static constant erred by about 25% against measured oxides. That one was 1.6 to 1.8 times too high for five of nine films with much La or Zr, and only 0.4 to 0.6 of the four highest measured constants, those of Nb₂O₅, SrTa₂O₆, LaLuO₃ and a bismuth borate.", "electronic_dielectric_constant": 3.96, "static_dielectric_constant": 12.7, "mean_born_charges_e": {"Ga": 2.82, "Mg": 2.02, "O": -2.05, "W": 5.9, "Zn": 2.12}}, "run_times": ["r²SCAN+rVV10 relaxation, perturbation theory with a field and Allen–Feldman sums in our DFT code (104 atoms): 620 s on 16 vCPUs (AMD EPYC)."]}